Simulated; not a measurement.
{"formula": "NbHPo2", "space_group": "R3m", "property": "electric field gradients and quadrupole couplings", "method": {"name": "r²SCAN+rVV10", "program": "dft", "known_error": "In our tests on 74 crystals, 83 quadrupole couplings of various elements lay typically 10% from the measured ones, and within 25% four times in five, though small ones can be far off."}, "notes": ["The gradients are for atoms at rest. Vzz is the tensor's principal value of largest size. A coupling is the size of eQVzz/h, for the isotope's tabulated quadrupole moment Q (Stone, IAEA, INDC(NDS)-0833, 2021). A site's number counts its element's sites in the structure's order.", "Spin–orbit coupling is left out, which can move the gradients at and beside Po. In our tests it moved some heavy elements' by next to nothing, and Bi's in Bi₂Se₃ by over half.", "We haven't compared a gradient at Po1 and Po2 with measurement, so the known error doesn't cover it.", "Our tests had no ²H.", "The remaining notes are on the crystal's structure and ground state.", "Nearly all the compounds of Po from which the hull is built are copies of like elements' compounds, so a missing competing phase is likelier than usual.", "Without spin–orbit coupling, the gap in r²SCAN+rVV10 of a compound of Pb, Bi or Po can be far wider than the real one, as it is in PbTe and Bi₂Te₃.", "With spin–orbit coupling a gap in r²SCAN+rVV10 is usually too narrow, so it needn't be nearer the real one than the gap without."], "values": {"sites": {"Nb": {"Vzz_1e21_V_per_m2": -2.5, "asymmetry": 0.0, "Vzz_axis": "along c", "isotope": "93Nb", "quadrupole_coupling_size_MHz": 19.4, "highest_NQR_line_MHz": 3.23}, "H": {"Vzz_1e21_V_per_m2": -0.42, "asymmetry": 0.0, "isotope": "2H", "quadrupole_coupling_size_MHz": 0.029, "highest_NQR_line_MHz": 0.022}, "Po1": {"Vzz_1e21_V_per_m2": -8.38, "asymmetry": 0.0}, "Po2": {"Vzz_1e21_V_per_m2": -10.2, "asymmetry": 0.0}}}, "structure": {"cell": {"a": 3.67, "c": 22.648}, "sites": [["Nb", "3a", 0, 0, 0], ["H", "3a", 0, 0, 0.333], ["Po", "3a", 0, 0, 0.5777], ["Po", "3a", 0, 0, 0.7555]], "relaxed_in": "r²SCAN+rVV10", "starting_structure": "a guess, made by putting other elements into another crystal's structure, with its cell estimated from like compounds, by learned potentials and a fit to DFT's volumes"}, "ground_state": {"method": "r²SCAN+rVV10", "program": "dft", "energy_above_hull_meV_per_atom": 0, "magnetic_order": "none"}, "notes_on_the_results": {"notes": ["By Löwdin's projections, Nb's d orbitals hold 4.33 electrons, and dxy + dx²−y² − (dxz + dyz)/2 − dz² is 0.00, with z along the axis of Vzz. These counts move charge from anions to cations, so they compare only between sites with like neighbours, and to about 0.03 electron. A positive imbalance makes Vzz more positive, but uneven p orbitals, which aren't counted, often outweigh it."]}, "run_times": {"this_property": ["r²SCAN+rVV10 single point with electric field gradients (4 atoms, 400 k-points): 14 s on 4 vCPUs (Intel Xeon).", "r²SCAN+rVV10 single point (4 atoms, 400 k-points): 20 s on 4 vCPUs (Intel Xeon).", "Together these used 2.3 vCPU-minutes."]}}